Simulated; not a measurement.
{"formula": "CoP3", "space_group": "Im-3", "property": "relaxed structure and ground state", "method": {"name": "OFR2", "program": "VASP 6.6.1", "in_general": "The crystal is relaxed with density functional theory in VASP, a plane-wave PAW code, using OFR2, a meta-GGA functional that takes the density's Laplacian in place of the orbitals' kinetic energy, with spin. DFT starts from a learned potential's guess (PET-MAD or PET-OMat) where that lies near the starting structure, and from the starting structure too where the guess goes far. A few collinear magnetic orders are tried wherever a moment survives, and the relaxation keeps the starting symmetry unless such an order lowers it. All this is at 0 K, for perfectly ordered crystals, without zero-point energy, spin–orbit coupling, a Hubbard U or long-range dispersion forces. VASP gives the energies, forces and stresses, and our own optimiser moves the atoms and the cell, with the stress corrected for the finite cutoff. In our tests 14 of 17 magnets with up to four atoms gave a result, for 4 to 38 core-hours each, and most larger ones hadn't after three hours on 16 CPUs. Its stress missed its energy's slope by enough to move the volumes of elemental H, Mn and Fe by 4 to 5%, and its forces on Zr were noisy by up to 0.08 eV/Å. Two elements that it doesn't take here converged in it to energies that seem too low by over 0.1 eV per atom, and a compound could do the same.", "caveats": ["In our tests this functional took one or more elements, which it isn't run on, to energies that seem too low by over 0.1 eV per atom. A compound could do the same."]}, "values": {"volume_Å3_per_atom": 14.18, "density_g_per_cm3": 4.45, "formation_energy_eV_per_atom": -0.558, "band_gap_eV": 0.0, "magnetic_order": "none"}, "structure": {"cell": {"a": 7.685}, "sites": [["Co", "8c", 0.25, 0.25, 0.25], ["P", "24g", 0, 0.1461, 0.3473]], "relaxed_in": "OFR2", "starting_structure": "a measured one from the Crystallography Open Database", "before_relaxation": {"space_group": "Im-3", "cell": {"a": 7.711}, "sites": [["Co", "8c", 0.25, 0.25, 0.25], ["P", "24g", 0, 0.1451, 0.349]]}}, "measured": ["Measured at an unlisted temperature: a = 7.711 Å (Jeitschko et al., Zeitschrift für anorganische und allgemeine Chemie 626, 1112, 2000; COD 1526482). The relaxed volume is 1.0% smaller. In the measured cell, the relaxed fractional coordinates put every atom within 0.02 Å of its measured place."], "notes_on_the_results": {"notes": ["Relaxed CoP₃: space group Im-3, 16 atoms in the primitive cell, 14.18 Å³ per atom, 4.45 g/cm³", "Neighbours: Co has 6 P at 2.21 Å [CoP₆ octahedron, angles 84 to 96°]. P has 2 Co at 2.21 Å and 2 P at 2.24 and 2.35 Å. The shortest Co–Co distance is 3.84 Å.", "Formation energy: −0.558 eV per atom, from ferromagnetic hcp Co (space group P6_3/mmc) and black P (space group Cmce; measured enthalpies start from red P or else from white P, which lies higher).", "Magnetism: no moments. No lower state came from starting with parallel spins.", "Band gap (OFR2): none, as the valence and conduction bands overlap, by at least 0.10 eV. The density of states at the Fermi level, averaged over about 0.1 eV, is under 0.02 per eV per atom."]}, "run_times": {"this_calculation": ["VASP, OFR2 single point, 4 runs (16 atoms, light settings): from 2.3 min (5×5×5 k-mesh) to 5.4 min (5×5×5 k-mesh, spin-polarised) on 4 vCPUs (AMD EPYC), summing to 16 min.", "VASP, OFR2 single point (16 atoms, 6×6×6 k-mesh): 3.2 min on 16 vCPUs (AMD EPYC).", "The learned potential PET-OMat, finite-difference Hessian to precondition DFT's relaxation (16 atoms): 10 s on 4 vCPUs (Intel Xeon).", "VASP, OFR2 relaxation (16 atoms, 5×5×5 k-mesh, 4 steps): 6.1 min on 16 vCPUs (AMD EPYC).", "VASP, OFR2 single point with band energies (16 atoms, 6×6×6 k-mesh, bands at 177 k-points): 10 min on 16 vCPUs (AMD EPYC).", "Together these used 6.2 vCPU-hours."]}}